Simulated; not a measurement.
{"formula": "Tl4VF7", "space_group": "C2/m", "property": "refractive index and optical absorption", "method": {"name": "r²SCAN+U by independent particles, moved to HSE06's gap, without excitons, local fields, phonons or spin–orbit coupling", "program": "dft", "known_error": "We have no test on magnets, and in our tests on 54 other crystals with direct gaps over 1.2 eV, it missed the refractive index measured below the gap by 3% on average."}, "notes": ["In a magnet one shift for all transitions is crude, and those within an ion's own shell, which colour many such crystals, are missing. If p, d or f levels of Tl form a band edge, spin–orbit coupling mixes them, which can brighten a weak or forbidden transition, though not one that parity forbids, and can shrink the spread between polarisations.", "The onsets share the error of HSE06's gap. In our tests on 44 magnetic insulators of 3d metals, HSE06 missed the measured gap, mostly an edge of absorption, by 0.7 eV on average, and was usually too wide.", "The remaining notes are on the crystal's structure and ground state.", "In our tests on five chlorides and bromides, the gap in r²SCAN with a U was up to 1.5 eV too narrow. We have tested no fluoride, whose gap may be several eV too narrow.", "r²SCAN+U can choose the wrong magnetic order, or give one to a crystal that really has none."], "caution": "The crystal's structure or ground state is in some doubt; see the notes after the results.", "structure": {"cell": {"a": 18.573, "b": 3.994, "c": 6.384, "beta": 100.45}, "sites": [["Tl", "4i", 0.3074, 0, 0.8122], ["Tl", "4i", 0.4123, 0, 0.3738], ["V", "2a", 0, 0, 0], ["F", "2b", 0, 0.5, 0], ["F", "4i", 0.0388, 0, 0.2979], ["F", "4i", 0.0977, 0, 0.9343], ["F", "4i", 0.2803, 0, 0.175]], "relaxed_in": "r²SCAN+U (U = 1 eV on V)", "starting_structure": "a calculated one from the Alexandria database"}, "values": {"refractive_index_at_long_wavelengths": 1.8, "electronic_permittivity": 3.22, "refractive_index_at_589_nm": 1.83, "refractive_index_at_589_nm_by_polarisation": {"along b": 1.78, "at 49° from a": 1.84, "at 39° from c": 1.86}, "birefringence_at_long_wavelengths": 0.071, "birefringence_at_589_nm": 0.08, "abbe_number": 33, "onset_of_direct_absorption_at_1_per_μm_eV": 4.61, "onset_above_band_gap_eV": 1.09, "onset_of_direct_absorption_at_10_per_μm_eV": 5.85, "direct_absorption_at_589_nm_per_μm": 0, "efficiency_of_an_ideal_solar_cell_0.5_μm_thick_by_direct_absorption_percent": 0.1}, "ground_state": {"method": "r²SCAN+U", "program": "dft", "energy_above_hull_meV_per_atom": 17, "magnetic_order": "antiferromagnetic"}, "notes_on_the_results": {"notes": ["Every transition is moved up by 1.66 eV, which makes the least direct gap 3.55 eV, as in HSE06. The band gap in HSE06 is 3.52 eV, and without phonons nothing is absorbed between the two.", "The transition across r²SCAN+U's least direct gap is forbidden or nearly so: its Kane energy 2|p|²/m is under 0.01 eV. The first transition at that point whose mean Kane energy is 1 eV or more lies 2.76 eV higher.", "Direct absorption that is under 1 per μm, but can still matter in a thick piece, begins at the least direct gap of 3.55 eV.", "Some polarisation reaches 1 per μm at 4.36 eV, and at 5.08 eV all of them do, a spread of 0.72 eV. The first polarisation lies along b and the last at 29° from c, 80° apart. In between, the strongest absorption falls back to 0.94 per μm, at 4.52 eV.", "Up to 11 eV, the mean ε₂, smoothed by 0.1 eV, has peaks of 5.0 at 6.8 eV and 4.2 at 8.3 eV.", "The remaining notes are on the crystal's structure and ground state.", "The crystal's relaxation moved far from the starting structure."]}, "run_times": {"this_property": ["HSE06 single point with band energies (24 atoms, 18 k-points, bands at 6 k-points, spin-polarised): 40 s on 16 vCPUs (AMD EPYC).", "r²SCAN+U single point with independent-particle optics (24 atoms, 100 k-points, 215 bands, k·p interpolation between the k-points, spin-polarised): 2.5 min on 16 vCPUs (AMD EPYC).", "r²SCAN+U single point with independent-particle optics (24 atoms, 100 k-points, 1 k-point for the optics, 48 empty bands, spin-polarised): 52 s on 16 vCPUs (AMD EPYC).", "Together these used 65 vCPU-minutes."]}}